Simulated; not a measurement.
{"material": "amorphous Sb₂₂Te₇₈", "nominal_atomic_percent": {"Sb": 22.0, "Te": 78.0}, "how_its_cells_were_made": "A learned potential (a NEP) cooled 6 melts of about 100 atoms (starting temperature 1200 K) at 0.7 to 6.3 K/ps, under 0.3 GPa, and another, PET-MAD, annealed them. VASP, in r²SCAN+rVV10 without spin, then relaxed each glass's atoms and volume at 0 K. The melts were cooled under a load, which was chosen to bring six trial glasses near their measured densities. So fast a quench leaves more disorder than a real glass has, and the composition may really crystallise or unmix.", "cell": "Number 6 of 6. One cell's values scatter about the glass's.", "atoms_in_the_cell": {"Sb": 22, "Te": 78}, "structure": {"method": "A learned potential's quench, last relaxed in r²SCAN+rVV10 by our DFT code.", "cubic_cell_side_angstrom": 15.276, "positions_angstrom": {"Sb": [[12.43, 5.69, 7.21], [8.68, 7.88, 1.93], [13.16, 12.26, 0.14], [0.17, 0.01, 9.34], [5.63, 11.74, 9.99], [5.05, 10.63, 2.16], [7.31, 14.73, 4.17], [8.56, 5.09, 6.22], [3.0, 6.84, 7.78], [5.63, 2.1, 1.37], [11.6, 1.83, 7.87], [1.2, 7.79, 0.48], [3.44, 2.17, 10.8], [9.55, 3.91, 2.29], [11.58, 0.74, 4.04], [12.92, 0.89, 12.66], [7.84, 10.91, 14.29], [5.73, 7.96, 5.07], [12.44, 6.95, 14.21], [14.11, 10.37, 10.97], [2.18, 10.22, 5.25], [10.79, 12.61, 6.23]], "Te": [[13.91, 3.39, 6.35], [2.35, 2.16, 3.1], [0.95, 0.39, 4.84], [1.3, 3.3, 12.46], [0.41, 2.64, 1.13], [4.04, 5.08, 5.36], [11.84, 2.4, 0.82], [5.37, 1.74, 13.13], [12.92, 14.89, 6.28], [2.47, 4.94, 15.02], [14.19, 7.76, 9.83], [9.97, 0.15, 9.76], [3.99, 6.49, 13.03], [6.57, 5.73, 13.98], [3.9, 0.07, 7.22], [8.44, 13.52, 7.62], [11.09, 14.17, 14.74], [10.83, 6.2, 4.95], [5.56, 0.15, 9.44], [15.23, 12.72, 13.4], [7.6, 2.01, 8.87], [13.68, 8.22, 3.54], [9.8, 9.75, 6.07], [5.86, 6.27, 9.2], [9.75, 12.75, 12.71], [5.4, 9.15, 11.12], [13.88, 14.54, 1.69], [13.88, 2.22, 10.2], [13.1, 3.17, 3.62], [15.07, 7.75, 13.34], [11.76, 5.33, 12.01], [9.55, 1.89, 5.69], [1.88, 7.79, 10.28], [4.55, 14.76, 0.8], [11.21, 9.2, 12.7], [12.31, 9.33, 7.15], [3.98, 4.89, 2.08], [1.42, 11.26, 10.0], [14.52, 6.01, 2.17], [11.9, 10.78, 3.04], [6.8, 13.41, 1.62], [0.57, 7.47, 6.2], [3.63, 12.56, 4.09], [1.28, 5.31, 4.61], [6.88, 3.76, 12.01], [5.8, 12.99, 5.91], [8.42, 11.41, 9.7], [11.25, 7.7, 10.3], [5.55, 12.78, 12.67], [1.94, 2.03, 8.01], [13.26, 3.82, 14.17], [4.31, 9.63, 7.01], [7.52, 14.74, 12.73], [10.2, 9.99, 0.37], [13.64, 11.23, 5.21], [2.26, 14.92, 11.3], [2.02, 11.74, 0.07], [6.36, 8.5, 0.38], [0.2, 10.25, 1.74], [1.04, 12.08, 7.43], [10.14, 13.09, 3.48], [8.39, 1.59, 1.05], [9.49, 5.72, 0.11], [0.43, 13.33, 3.41], [8.13, 9.15, 11.99], [3.15, 9.29, 14.09], [1.57, 5.04, 9.59], [7.31, 5.46, 3.55], [10.42, 4.47, 8.78], [13.31, 13.72, 11.19], [7.29, 10.16, 3.89], [7.8, 7.69, 7.55], [1.22, 1.08, 14.2], [5.66, 3.89, 7.75], [3.52, 8.38, 3.17], [10.28, 1.72, 12.07], [5.48, 1.6, 4.18], [12.37, 11.56, 9.04]]}}, "density": {"method": "The volume that VASP's r²SCAN+rVV10 gave after the learned potential's quench.", "known_error": "It was about 4% under the measured density in 32 chalcogenide glasses and films.", "g_per_cm3": 5.88}, "thermal_conductivity": {"method": "Calculated by the harmonic theory of Allen and Feldman, in r²SCAN+rVV10 without spin, by our plane-wave PAW DFT code. That relaxed the cell's atoms again at its volume, to 0.003 eV/Å, and found its force constants by perturbation theory, at 300 eV and Γ. They were interpolated to 4×4×4 wavevectors. The long-ranged forces of the Born charges are left out in this cell, where the filled and empty levels at that k-point, which may be a defect's, lie within 0.5 eV, and the levels there are smeared by 0.05 eV. A mode's diffusivity sums its couplings to the others by the heat flux, and we gave that sum's delta function a Gaussian's standard deviation of 0.26 meV, which is four spacings of the lower half of the modes. The modes have Bose–Einstein statistics, and the structure is frozen at every temperature. Anharmonicity, the long free paths of sound waves, any electrons' heat and a film's interfaces are left out.", "known_error": "It usually reads low, and it failed its check on changes. For about 35 chalcogenide glasses and films at room temperature, it gave a median of about 0.75 of the measured value, and 0.6 to 1.15 for eight in ten. Most bulk selenides read about 0.7, as did Ge₂Sb₂Te₅, the best-measured film, while one laboratory's films and two Te-rich glasses mostly read high. It followed the changes among bulk Ge–Ga–Se glasses, but among like tellurides it did worse than assuming none. Other temperatures are unchecked, and many such glasses soften or crystallise below 600 K.", "at_300_k_w_per_m_k": 0.157, "along_x_y_and_z_at_300_k_w_per_m_k": [0.152, 0.166, 0.152], "by_temperature_w_per_m_k": {"100 K": 0.147, "150 K": 0.153, "200 K": 0.155, "250 K": 0.156, "300 K": 0.157, "400 K": 0.157, "500 K": 0.157, "600 K": 0.158}}, "notes_on_the_results": {"remarks": ["3 of the 6 melts showed Bragg peaks at first, and ended amorphous only when cooled again, faster."]}, "run_times": ["r²SCAN+rVV10 relaxation, perturbation theory and Allen–Feldman sums in our DFT code (100 atoms): 3,481 s on 16 vCPUs (AMD EPYC)."]}